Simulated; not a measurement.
{"formula": "Ta3Mn4Al", "space_group": "P4/mmm", "property": "orbital make-up of the electronic states", "method": {"name": "r²SCAN, with Löwdin's projections of the states", "program": "our DFT code", "known_error": "In our tests on 61 crystals, our DFT code and VASP agreed within 0.05 eV on a centre and 1 point on a share nine times in ten, but another choice of orbitals often changes a share by 10 to 60% of itself, and typically moves a centre by 0.1 eV, or by 0.3 for an early metal's d and 0.7 for a metal's p."}, "notes": ["Our DFT code projects the states on free atoms' orbitals, made orthogonal by Löwdin's method, and our own script averages over energy, so counts and shares are approximate.", "A shell's centre is the mean energy of the middle 80% of its filled states, over all its element's atoms, and its marks are the means around their 10% and 90% points. Its count includes its share of the bonds, so a formally empty shell has one too.", "Energies are from the Fermi level, and states are counted down to −12 eV, or −17 for Ta 5d and Al 3p. A shell may have gaps between its marks, so its centre is a mean and needn't be a level. Weight in a distant band can pull a mark far out, and the centre too.", "Densities of states are of both spins, and are converged to about 5%, except beside narrow peaks and in dips. Those at the Fermi level are averaged over about 0.1 eV, so beside a steep edge they take in its tail.", "The rest of the states lies in shells that aren't named, such as most elements' outer s, or in no orbital, as between the atoms. Most metals' empty p shells aren't projected on, so their neighbours' counts and shares take in part of that weight.", "These states are calculated without spin–orbit coupling, which would split Ta 5d.", "The remaining notes are on the crystal's structure and ground state.", "r²SCAN can give a metal moments that are too large, or that the real one lacks, and can choose the wrong order.", "r²SCAN's large moments on Mn made several metals' volumes over 5% too large in our tests."], "structure": {"cell": {"a": 3.059, "c": 12.466}, "sites": [["Ta", "1a", 0, 0, 0], ["Ta", "2g", 0, 0, 0.2432], ["Mn", "2h", 0.5, 0.5, 0.1227], ["Mn", "2h", 0.5, 0.5, 0.3764], ["Al", "1b", 0, 0, 0.5]], "relaxed_in": "r²SCAN", "starting_structure": "a calculated one from the Alexandria database"}, "values": {"filled_shells": {"Ta 5d": {"electrons_per_atom": 4.0, "centre_eV": -2.82, "lower_mark_eV": -4.7, "upper_mark_eV": -1.0}, "Mn 3d": {"electrons_per_atom": 5.8, "centre_eV": -2.41, "lower_mark_eV": -4.2, "upper_mark_eV": -0.9}, "Al 3p": {"electrons_per_atom": 2.6, "centre_eV": -3.57, "lower_mark_eV": -7.1, "upper_mark_eV": -0.9}}, "states_at_the_fermi_level_per_eV_per_atom": 0.33, "mean_states_per_eV_per_atom_in_ranges_from_the_fermi_level": {"−1.5 to 0 eV": 0.79, "−0.3 to 0 eV": 0.38, "0 to 0.3 eV": 0.34, "0 to 1.5 eV": 1.04}, "shares_at_the_fermi_level_percent": {"Mn 3d": 46, "Ta 5d": 32, "Al 3p": 6, "the rest": 16}, "states_at_the_fermi_level_per_eV_per_atom_of_its_element": {"Ta 5d": 0.28, "Mn 3d": 0.31, "Al 3p": 0.17}}, "ground_state": {"method": "r²SCAN", "program": "our DFT code", "energy_above_hull_meV_per_atom": 68, "magnetic_order": "ferromagnetic"}, "notes_on_the_results": {"notes": ["Within 1.5 eV of the Fermi level the density of states, per eV and atom and averaged over about 0.1 eV, is highest (1.77) at +1.00 eV. Within 1.5 eV of the Fermi level it is lowest (0.32) at +0.10 eV."]}, "run_times": {"this_property": ["Our DFT code, r²SCAN single point with density of states (8 atoms, 432 k-points, 2,646-point k-mesh for the density of states, spin-polarised): 32 s on 16 vCPUs (AMD EPYC)."]}}